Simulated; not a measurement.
{"formula": "La4GeBi2", "space_group": "I-42d", "property": "phonon-limited electrical resistivity", "method": {"name": "An attempt at harmonic phonons and their coupling to the electrons by linear response in r²SCAN, without spin–orbit coupling, and then at the Boltzmann equation, whose result our own script scales to the converged plasma energy", "program": "dft", "known_error": "In our tests it gave 0.35 to 1.6 times the measured resistivities of 37 compounds, and typically 0.85 times."}, "notes": ["Spin fluctuations are left out, and if they are strong here they would add to the resistivity. Spin–orbit coupling is left out, which may matter with Bi.", "The second relaxation and the linear response have no dispersion forces."], "caution": "Some of these results are doubtful; see the notes after them.", "values": {"resistivity_300K_microohm_cm": null}, "structure": {"cell": {"a": 9.618, "c": 9.842}, "sites": [["La", "16e", 0.0688, 0.1944, 0.2953], ["Ge", "4a", 0, 0, 0], ["Bi", "8d", 0.3871, 0.25, 0.125]], "relaxed_in": "r²SCAN+rVV10", "starting_structure": "a calculated one, made by putting other elements into a structure from the Materials Project or the Crystallography Open Database and relaxing it with the learned potential PET-OMat"}, "ground_state": {"method": "r²SCAN+rVV10", "program": "dft", "energy_above_hull_meV_per_atom": 20, "magnetic_order": "ferromagnetic"}, "notes_on_the_results": {"notes": ["No value is given. The ground state has moments, which a run in PBEsol didn't keep, and this calculation is of the crystal without them.", "The run's numbers follow all the same. They may be far off.", "The DFT code relaxed the crystal again in r²SCAN, where its volume is 1.1% larger. Linear response gave its harmonic phonons and their coupling to the electrons, on a mesh that stands for a supercell 14 Å wide. The electrons' smearing of 0.4 eV, with which the phonons were calculated, can hide a weak charge-density wave. For the sums over the Fermi surface, the phonons and their coupling were interpolated onto a much denser mesh.", "By the Boltzmann equation, phonons give a perfect crystal 266 μΩ cm at 300 K, as the inverse of its mean conductivity. It is 203 in the plane of a and b, and 717 along c.", "Carriers, in r²SCAN: a plasma energy of 1.94 eV, 1.02 states per eV per atom at the Fermi level, and a root mean square speed of 0.22 × 10⁶ m/s. The plasma energy is a root mean square over directions. It is 2.24 in the plane of a and b, and 1.13 along c. The density of states is averaged over much less than 0.1 eV, and a mean over that range differs from it.", "Scattering: λ = 0.81, and λ_tr = 0.83 with each collision counted by how much it turns the current. Half of λ_tr comes from phonons under 7.4 meV. The lifetime, by Drude's formula, is 4.86 fs.", "In μΩ cm, the resistivity is 1207 λ_tr over the square of the plasma energy in eV, times 0.99 for how fully 300 K excites the phonons, and times 1.02 for the rest: the current favours the states that scatter least, and the bands change within kT of the Fermi level. With only the temperature and the phonons' excitation changed, as in Ziman's formula, it rises by 0.340% per K at 300 K, and falls to 59.7 μΩ cm at 77 K, where that formula errs high. Half of the resistivity at 77 K comes from phonons under 7.0 meV.", "The mean free path, weighted by the current, is 1.23 nm. That is so short that a real crystal's resistivity would begin to saturate, below this value. A square wire 8 nm wide along a, the best of three directions at right angles, would have 223 μΩ cm, if its walls scatter every electron diffusely. Wires in other directions may differ: in our two tests on cubic metals, they gave up to 7% more in NiAl, and about twice as much in ReO₃.", "By Drude's formula, the resistivity is scaled from the plasma energy on the Fermi surface's mesh to the converged one. The mean free path isn't scaled, and its change with the mesh isn't given. With an eighth of the points on the mesh for the Fermi surface, the resistivity comes out 2% lower, and the wire's differs by 1%. The full mesh's density of states is within 3% of the converged one. The phonons' own mesh wasn't refined. At q = (0.5, 0, 0.5) and q = (0.5, 0.5, 0) in the reciprocal axes of the cell that is given, where a distortion would double the primitive cell, the phonons are merely interpolated, so an instability there could be missed.", "The remaining notes are on the crystal's structure and ground state.", "DFT often gives a metal weak moments that the real one lacks, so this one's may not be real."]}, "run_times": {"this_property": ["r²SCAN single point, 2 runs (14 atoms): 14 s (3×3×3 k-mesh) and 43 s (192 k-points) on 4 vCPUs (Intel Xeon).", "r²SCAN relaxation (14 atoms, 5×5×5 k-mesh, 5 steps): 32 s on 16 vCPUs (Intel Xeon).", "r²SCAN DFPT electron–phonon coupling with its ground state, Boltzmann resistivity and Eliashberg equations (14 atoms, 32 k-points, 4-point q-mesh, 864-point fine k- and q-mesh): 98 min on 60 vCPUs (Intel Xeon).", "Together these used 99 vCPU-hours."]}}